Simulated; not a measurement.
{"formula": "Tl4Sc3NpSe8", "space_group": "R-3m", "property": "Mössbauer parameters", "of": {"nucleus": "237Np"}, "method": {"name": "r²SCAN+rVV10", "program": "dft", "known_error": "In our tests its isomer shifts missed 6 measured ones by 6 mm/s on average, of a range of 92."}, "notes": ["The parameters are for atoms at rest. They are calculated with harder PAW data than usual. Velocities are for the γ ray of 59.54 keV. The coupling is eQVzz, for the ground level's tabulated quadrupole moment Q of +3886 mb (Stone, IAEA, INDC(NDS)-0833, 2021).", "The isomer shift is against NpAl₂, from the density at the nucleus by a straight line that is fitted to the measured shifts of 6 sites. So few sites, of which only one is in a metal, make the known error itself unsure. The one of Np(VI) was missed by 16 mm/s when it was left out of the fit. We haven't compared this nucleus's calculated couplings with measured ones.", "Spin–orbit coupling is left out, which can move the gradients at and beside Tl and Np. In our tests it moved some heavy elements' by next to nothing, and Bi's in Bi₂Se₃ by over half.", "The gradients are those of the magnetic state, whose order, uneven filling of the orbitals or slight distortion can give a site a gradient or an asymmetry that the structure's symmetry forbids.", "The remaining notes are on the crystal's structure and ground state.", "A partly filled 5f shell has several states in r²SCAN, and a calculation can end in one that is up to 0.1 eV per atom above the lowest, with another gap and another ranking of the magnetic orders.", "The ground state's moments on neptunium are the spins alone, without the orbital moments that spin–orbit coupling brings. The real moments on neptunium, and their order, may be quite different, or they may vanish.", "r²SCAN puts the filled 5f levels of neptunium too high and the empty ones too low, so the real gap may be much wider than r²SCAN's. The ground state leaves out spin–orbit coupling, which may narrow or close its gap.", "r²SCAN+rVV10 can choose the wrong magnetic order, or give one to a crystal that really has none."], "caution": "The crystal's structure or ground state is in some doubt; see the notes after the results.", "values": {"sites": {"Np": {"isomer_shift_mm_per_s": 18, "quadrupole_coupling_mm_per_s": null}}}, "structure": {"cell": {"a": 8.037, "c": 22.955}, "sites": [["Tl", "3a", 0, 0, 0], ["Tl", "9e", 0.5, 0, 0], ["Sc", "9d", 0.5, 0, 0.5], ["Np", "3b", 0, 0, 0.5], ["Se", "6c", 0, 0, 0.2315], ["Se", "18h", 0.1585, 0.8415, 0.0998]], "relaxed_in": "r²SCAN+rVV10", "starting_structure": "a calculated one from the Alexandria database"}, "ground_state": {"method": "r²SCAN+rVV10", "program": "dft", "energy_above_hull_meV_per_atom": 15, "magnetic_order": "antiferromagnetic", "kind_of_order_is_decided_in_this_method": false}, "notes_on_the_results": {"notes": ["At Np the calculation gives a quadrupole coupling eQVzz of +23.71 mm/s, from Vzz = +12.1 along c and η = 0, with Vzz in 10²¹ V/m².", "No quadrupole coupling is given as a value, since the f shell may be partly filled, and this calculation can't be relied on for which of its orbitals are filled.", "No hyperfine field is given, since at Np it usually comes mostly from the 5f electrons' orbital moment, which needs spin–orbit coupling.", "The remaining notes are on the crystal's structure and ground state.", "The magnetic order is undecided, since the states that were compared may fill their orbitals differently."]}, "run_times": {"this_property": ["r²SCAN+rVV10 single point with electric field gradients (32 atoms, 50 k-points, spin-polarised, 800 eV cutoff): 14 min on 16 vCPUs (Intel Xeon)."]}}